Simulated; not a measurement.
{"formula": "VCl3", "space_group": "P-1", "property": "band gap", "method": {"name": "HSE06, without phonons or spin–orbit coupling", "program": "dft", "known_error": "In our tests on 44 magnetic insulators of 3d metals, HSE06 missed the measured gap, mostly an edge of absorption, by 0.7 eV on average, and was usually too wide."}, "notes": ["Whether the gap is direct is judged in the zone of the magnetic cell, which is twice as large as the crystal's primitive cell and folds its bands.", "Excitations within a partly filled d shell can absorb light far below this gap.", "The remaining notes are on the crystal's structure and ground state.", "r²SCAN+U+rVV10 can choose the wrong magnetic order, or give one to a crystal that really has none.", "With a U, an order of the d orbitals can distort a crystal far more than it really does."], "values": {"band_gap_eV": 2.85, "gap_type": "indirect, but nearly direct", "least_direct_gap_eV": 2.86, "sizes_of_the_largest_moments_within_atomic_spheres_μB": {"V": 1.74}}, "measured": ["Measured on VCl3 (R-3): band gap 2.08 eV (film, 1 layer, 4.3 K, scanning tunnelling spectroscopy)."], "structure": {"cell": {"a": 6.045, "b": 6.046, "c": 6.729, "alpha": 64.07, "beta": 63.37, "gamma": 61.17}, "sites": [["V", "2i", 0.1708, 0.171, 0.0005], ["Cl", "2i", 0.0661, 0.4189, 0.2364], ["Cl", "2i", 0.2229, 0.9326, 0.7671], ["Cl", "2i", 0.4251, 0.7763, 0.2366]], "relaxed_in": "r²SCAN+U+rVV10 (U = 1 eV on V)", "starting_structure": "a measured one from the Crystallography Open Database"}, "ground_state": {"method": "r²SCAN+U+rVV10", "program": "dft", "energy_above_hull_meV_per_atom": 0, "band_gap_eV": 1.45, "magnetic_order": "antiferromagnetic"}, "notes_on_the_results": {"notes": ["The remaining notes are on the crystal's structure and ground state.", "The crystal's relaxation began in space group R-3 with 8 atoms in the primitive cell, and didn't keep that symmetry."]}, "run_times": {"this_property": ["HSE06 single point with band energies (16 atoms, 18 k-points, bands at 10 k-points, spin-polarised): 68 s on 16 vCPUs (AMD EPYC)."]}}